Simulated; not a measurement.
{"formula": "InB5O8(OH)2", "space_group": "C2", "property": "Bader charges", "method": {"name": "r²SCAN, with Bader's analysis of the density", "program": "our DFT code", "known_error": "In our tests on over 100 crystals, our DFT code's and VASP's mean charges of an element differed by 0.01 e in the median, and by about 0.3 e at most, in perchlorates, where our DFT code's match a calculation with all the electrons."}, "notes": ["Sites are numbered by element in the order of the structure's list, and are given only where an element's atoms differ by 0.05 e or more.", "A Bader charge is not an oxidation state: in a salt it's usually smaller, and in an alloy it also counts how the atoms share the space.", "Our own script averages the atoms' charges, and gives any maximum of the density on a bond between two like atoms of a non-metal or metalloid to those atoms.", "The remaining notes are on the crystal's structure and ground state.", "The gap in r²SCAN is typically 20 to 30% too narrow, by our tests."], "values": {"mean_charges_e": {"In": 2.09, "H": 0.67, "B": 2.44, "O": -1.57}, "charges_of_unlike_sites_e": {"O1": -1.59, "O2": -1.56, "O3": -1.57, "O4": -1.58, "O5": -1.54}, "mean_basin_volumes_Å3": {"In": 11.2, "H": 1.2, "B": 1.2, "O": 12.4}}, "structure": {"cell": {"a": 4.377, "b": 7.856, "c": 8.594, "beta": 104}, "sites": [["In", "2a", 0, 0.0009, 0], ["H", "4c", 0.2197, 0.4819, 0.4248], ["B", "2b", 0, 0.7451, 0.5], ["B", "4c", 0.0966, 0.6725, 0.2246], ["B", "4c", 0.1129, 0.343, 0.22], ["O", "4c", 0.1403, 0.646, 0.3953], ["O", "4c", 0.1831, 0.5116, 0.1558], ["O", "4c", 0.2289, 0.3207, 0.819], ["O", "4c", 0.2395, 0.7075, 0.8501], ["O", "4c", 0.2466, 0.8525, 0.6037]], "relaxed_in": "r²SCAN", "starting_structure": "a calculated one from the Materials Cloud three-dimensional crystals database, as copied in the data set Massive Atomic Diversity"}, "ground_state": {"method": "r²SCAN", "program": "our DFT code", "energy_above_hull_meV_per_atom": 0, "magnetic_order": "none"}, "run_times": {"this_property": ["Our DFT code, r²SCAN single point with Bader charges (18 atoms, 300 k-points): 14 s on 16 vCPUs (AMD EPYC)."]}}